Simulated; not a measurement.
{"formula": "C6H24Ba2N2NiO24", "space_group": "P-1", "property": "electric field gradients and quadrupole couplings", "method": {"name": "r²SCAN+U+rVV10 (U = 2.4 eV on Ni)", "program": "our DFT code", "known_error": "In our tests on 74 crystals, none a known magnet or with a U, 83 quadrupole couplings lay typically 10% from the measured ones, but small ones can be far off, and in four salts with nearly degenerate d orbitals Fe's Mössbauer splittings were mostly 1.6 to 3 times too large."}, "notes": ["The gradients are for atoms at rest. Vzz is the tensor's principal value of largest size. A coupling is the size of eQVzz/h, for the isotope's tabulated quadrupole moment Q (Stone, IAEA, INDC(NDS)-0833, 2021). A site's number counts its element's sites in the structure's order.", "The gradient at Ni is less sure than the known error says. In our repeats of gradients over 0.3 × 10²¹ V/m² that passed our other checks, our DFT code's and VASP's sizes differed by over a quarter at 17 of 48 sites of Ni and 12 of 44 of Ir, against 4% of all others.", "The gradients are those of the magnetic state, whose order, uneven filling of the orbitals or slight distortion can give a site a gradient or an asymmetry that the structure's symmetry forbids. Where it makes a site's atoms differ, the largest is given. An NQR line leaves out the hyperfine field of that order, which would split it.", "Our tests had no ²H, and no ¹⁴N in a molecule. Where water or a CH₃, NH₃ or NH₄ group turns, a measured coupling is an average, and can be far smaller.", "The remaining notes are on the crystal's structure and ground state.", "In our tests on oxides of divalent Mn or Ni, the gap in r²SCAN with a U was mostly too narrow, by up to 1.8 eV.", "r²SCAN+U+rVV10 can choose the wrong magnetic order, or give one to a crystal that really has none."], "caution": "Some of these results are doubtful; see the notes after them.", "values": {"sites": {"Ba": {"Vzz_1e21_V_per_m2": -2.84, "asymmetry": 0.34, "isotope": "137Ba", "quadrupole_coupling_size_MHz": 16.2, "highest_NQR_line_MHz": 8.26}, "Ni": {"Vzz_1e21_V_per_m2": -2.67, "asymmetry": 0.61, "isotope": "61Ni", "quadrupole_coupling_size_MHz": 10.5, "highest_NQR_line_MHz": 5.55}, "C1": {"Vzz_1e21_V_per_m2": 3.84, "asymmetry": 0.29}, "C2": {"Vzz_1e21_V_per_m2": 3.99, "asymmetry": 0.36}, "C3": {"Vzz_1e21_V_per_m2": -0.83, "asymmetry": 0.9}, "O1": {"Vzz_1e21_V_per_m2": 20.9, "asymmetry": 0.99, "isotope": "17O", "quadrupole_coupling_size_MHz": 12.9, "highest_NQR_line_MHz": 3.43}, "O2": {"Vzz_1e21_V_per_m2": 21.7, "asymmetry": 0.73, "isotope": "17O", "quadrupole_coupling_size_MHz": 13.4, "highest_NQR_line_MHz": 3.71}, "O3": {"Vzz_1e21_V_per_m2": 21.7, "asymmetry": 0.72, "isotope": "17O", "quadrupole_coupling_size_MHz": 13.5, "highest_NQR_line_MHz": 3.73}, "O4": {"Vzz_1e21_V_per_m2": -13.0, "asymmetry": 0.83, "isotope": "17O", "quadrupole_coupling_size_MHz": 8.04, "highest_NQR_line_MHz": 2.19}, "O5": {"Vzz_1e21_V_per_m2": -11.9, "asymmetry": 0.8, "isotope": "17O", "quadrupole_coupling_size_MHz": 7.39, "highest_NQR_line_MHz": 2.02}, "O6": {"Vzz_1e21_V_per_m2": -13.5, "asymmetry": 0.81, "isotope": "17O", "quadrupole_coupling_size_MHz": 8.34, "highest_NQR_line_MHz": 2.27}, "O7": {"Vzz_1e21_V_per_m2": 10.4, "asymmetry": 0.94, "isotope": "17O", "quadrupole_coupling_size_MHz": 6.43, "highest_NQR_line_MHz": 1.72}, "O8": {"Vzz_1e21_V_per_m2": -10.5, "asymmetry": 0.89, "isotope": "17O", "quadrupole_coupling_size_MHz": 6.53, "highest_NQR_line_MHz": 1.76}, "O9": {"Vzz_1e21_V_per_m2": -12.5, "asymmetry": 0.89, "isotope": "17O", "quadrupole_coupling_size_MHz": 7.76, "highest_NQR_line_MHz": 2.09}, "O10": {"Vzz_1e21_V_per_m2": -13.0, "asymmetry": 0.48, "isotope": "17O", "quadrupole_coupling_size_MHz": 8.02, "highest_NQR_line_MHz": 2.31}, "O11": {"Vzz_1e21_V_per_m2": -12.6, "asymmetry": 0.66, "isotope": "17O", "quadrupole_coupling_size_MHz": 7.77, "highest_NQR_line_MHz": 2.18}, "O12": {"Vzz_1e21_V_per_m2": -14.6, "asymmetry": 0.84, "isotope": "17O", "quadrupole_coupling_size_MHz": 9.01, "highest_NQR_line_MHz": 2.45}, "N": {"Vzz_1e21_V_per_m2": -0.39, "asymmetry": 0.69, "Vzz_axis": "at 67° to its shortest bond (to O)", "isotope": "14N", "quadrupole_coupling_size_MHz": 0.195, "highest_NQR_line_MHz": 0.18}, "H1": {"Vzz_1e21_V_per_m2": 3.54, "asymmetry": 0.12, "isotope": "2H", "quadrupole_coupling_size_MHz": 0.245, "highest_NQR_line_MHz": 0.191}, "H2": {"Vzz_1e21_V_per_m2": 3.3, "asymmetry": 0.11, "isotope": "2H", "quadrupole_coupling_size_MHz": 0.228, "highest_NQR_line_MHz": 0.177}, "H3": {"Vzz_1e21_V_per_m2": 3.37, "asymmetry": 0.13, "isotope": "2H", "quadrupole_coupling_size_MHz": 0.233, "highest_NQR_line_MHz": 0.182}, "H4": {"Vzz_1e21_V_per_m2": 3.77, "asymmetry": 0.11, "isotope": "2H", "quadrupole_coupling_size_MHz": 0.26, "highest_NQR_line_MHz": 0.203}, "H5": {"Vzz_1e21_V_per_m2": 3.37, "asymmetry": 0.13, "isotope": "2H", "quadrupole_coupling_size_MHz": 0.233, "highest_NQR_line_MHz": 0.182}, "H6": {"Vzz_1e21_V_per_m2": 2.58, "asymmetry": 0.02, "isotope": "2H", "quadrupole_coupling_size_MHz": 0.178, "highest_NQR_line_MHz": 0.134}, "H7": {"Vzz_1e21_V_per_m2": 3.11, "asymmetry": 0.11, "isotope": "2H", "quadrupole_coupling_size_MHz": 0.215, "highest_NQR_line_MHz": 0.167}, "H8": {"Vzz_1e21_V_per_m2": 4.04, "asymmetry": 0.11, "isotope": "2H", "quadrupole_coupling_size_MHz": 0.279, "highest_NQR_line_MHz": 0.217}, "H9": {"Vzz_1e21_V_per_m2": 3.51, "asymmetry": 0.1, "isotope": "2H", "quadrupole_coupling_size_MHz": 0.242, "highest_NQR_line_MHz": 0.188}, "H10": {"Vzz_1e21_V_per_m2": 3.28, "asymmetry": 0.11, "isotope": "2H", "quadrupole_coupling_size_MHz": 0.227, "highest_NQR_line_MHz": 0.176}, "H11": {"Vzz_1e21_V_per_m2": 2.73, "asymmetry": 0.06, "isotope": "2H", "quadrupole_coupling_size_MHz": 0.189, "highest_NQR_line_MHz": 0.144}, "H12": {"Vzz_1e21_V_per_m2": 3.88, "asymmetry": 0.12, "isotope": "2H", "quadrupole_coupling_size_MHz": 0.268, "highest_NQR_line_MHz": 0.209}}}, "structure": {"cell": {"a": 7.049, "b": 9.104, "c": 9.738, "alpha": 111.32, "beta": 103.71, "gamma": 96.35}, "sites": [["Ba", "2i", 0.2818, 0.1768, 0.525], ["Ni", "1a", 0, 0, 0], ["C", "2i", 0.299, 0.9072, 0.2013], ["C", "2i", 0.3153, 0.8242, 0.9201], ["C", "2i", 0.3151, 0.7792, 0.0547], ["O", "2i", 0.0643, 0.5537, 0.1637], ["O", "2i", 0.0909, 0.4321, 0.6653], ["O", "2i", 0.1111, 0.2642, 0.7762], ["O", "2i", 0.1424, 0.9138, 0.5934], ["O", "2i", 0.1734, 0.2229, 0.0475], ["O", "2i", 0.1784, 0.376, 0.3671], ["O", "2i", 0.1854, 0.0052, 0.1943], ["O", "2i", 0.1897, 0.9006, 0.8797], ["O", "2i", 0.3882, 0.6984, 0.5439], ["O", "2i", 0.3957, 0.9089, 0.3276], ["O", "2i", 0.44, 0.7769, 0.8484], ["O", "2i", 0.484, 0.5465, 0.2291], ["N", "2i", 0.0439, 0.382, 0.7602], ["H", "2i", 0.0632, 0.4267, 0.3599], ["H", "2i", 0.1419, 0.2485, 0.956], ["H", "2i", 0.1628, 0.923, 0.6998], ["H", "2i", 0.1787, 0.3279, 0.26], ["H", "2i", 0.2166, 0.831, 0.553], ["H", "2i", 0.1819, 0.6821, 0.0148], ["H", "2i", 0.3139, 0.2113, 0.0671], ["H", "2i", 0.3396, 0.5271, 0.2038], ["H", "2i", 0.3337, 0.5823, 0.4852], ["H", "2i", 0.4059, 0.721, 0.6534], ["H", "2i", 0.4438, 0.7282, 0.0834], ["H", "2i", 0.4818, 0.5587, 0.8001]], "relaxed_in": "r²SCAN+U+rVV10 (U = 2.4 eV on Ni)", "starting_structure": "a measured one from the Crystallography Open Database"}, "ground_state": {"method": "r²SCAN+U+rVV10", "program": "our DFT code", "energy_above_hull_meV_per_atom": 180, "magnetic_order": "ferromagnetic", "kind_of_order_is_decided_in_this_method": false}, "notes_on_the_results": {"notes": ["By Löwdin's projections, N's p orbital along the axis of Vzz holds 1.13 electrons, and the two across it 1.00 each on average. These counts move charge from anions to cations, so they compare only between sites with like neighbours, and to about 0.03 electron. In our tests an imbalance of under 0.2 electron followed the gradient poorly.", "Where the asymmetry is near 1, Vzz's sign and axis say little.", "The remaining notes are on the crystal's structure and ground state.", "Its volume ends 6% smaller than in the measured structure from which it began. The calculation leaves out thermal and zero-point expansion.", "The magnetic order is undecided, since the lowest states are too close to rank with confidence. The spins lie 7.0 Å or more apart and hardly couple, so they would be paramagnetic at all but the lowest temperatures."]}, "run_times": {"this_property": ["Our DFT code, r²SCAN+U+rVV10 single point with electric field gradients (59 atoms, 96 k-points, spin-polarised): 2.9 min on 16 vCPUs (Intel Xeon).", "Our DFT code, r²SCAN+U+rVV10 single point (59 atoms, 96 k-points, spin-polarised): 2.8 min on 16 vCPUs (AMD EPYC).", "Together these used 90 vCPU-minutes."]}}